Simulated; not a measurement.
{"material": "amorphous Ge₃₄Sb₂₃Te₂₂Se₂₁", "family": "selector and phase-change alloys", "design": {"base": "Ge", "second": "Te", "second_percent": 22, "third": "Sb", "third_percent": 23, "fourth": "Se", "fourth_percent": 21}, "nominal_atomic_percent": {"Ge": 34.0, "Sb": 23.0, "Se": 21.0, "Te": 22.0}, "method": "One cell of this glass, which learned potentials quenched from the melt and DFT then relaxed. One cell's values scatter about the glass's. The melts were cooled under a load, which was chosen to bring six trial glasses near their measured densities. So fast a quench leaves more disorder than a real glass has, and the composition may really crystallise or unmix. VASP then calculated the cells in r²SCAN+rVV10 at one k-point, without spin. A cell counts as relaxed if no force is over 0.15 eV/Å. A learned potential proposes how the ions follow a strain or a field, and directions in which it slides are pinned. That can leave one cell's modulus a fifth too high. The moduli are Voigt's averages, an upper bound. Neighbours are counted within 0.4 Å of the sum of their covalent radii but not across four-membered rings, and their means are over the atoms. The mean bond length averages each kind of bond's median. The formation energy is from the elements' crystals and molecules, whose runs had their own cutoff and k-meshes, with no correction. The electrons' responses are plain r²SCAN's. The spectrum is of independent electrons on a finer mesh, with the empty bands raised by HSE06's shift. Tauc's line is fitted where α is 100,000 to 400,000 per cm. The index is at 1550 nm, from that spectrum alone. The index leaves out the defects' absorption, below the Tauc gap or under 0.25 eV in r²SCAN. A nearly gapless cell's index can be a fifth from the others'.", "check_against_measurements": {"summary": "Against measurements on chalcogenide films and glasses, this method's mean error, and its root-mean-square error in a change, were: density 3% low and 4% (32 cases, and 1 with no value); Young's modulus 14% low and 20% (32 cases); index 7% high and 11% (18 cases); dielectric constant κ 4% high and 24% (8 cases, and 2 with no value); Tauc gap 22% low and 29% (27 cases). Over amorphous materials of all sorts, they were 1% high and 2% for 50 bond lengths, and 1% high and 13% for 53 coordination numbers. Between like materials the Tauc gap did no better than predicting no change. There were too few cases to judge dielectric constant κ. No formation energy or thermal conductivity was compared.", "properties": {"density": {"bar": "met", "least_change_taken_as_resolved": "10%"}, "Young's modulus": {"bar": "missed, with an error in a change of 20%, against a bar of 13% and 44% for predicting no change", "least_change_taken_as_resolved": "22%"}, "refractive index": {"bar": "missed, with an error in a change of 11%, against a bar of 3.5% and 22% for predicting no change", "least_change_taken_as_resolved": "13%"}, "mean bond length": {"bar": "missed, with an error in a change of 2.7% among films, against a bar of 2% and 22% for predicting no change", "least_change_taken_as_resolved": "4%"}, "mean coordination number": {"bar": "missed, with an error in a change of 13% (15% among films), against a bar of 10% and 69% for predicting no change", "least_change_taken_as_resolved": "17%"}}, "failed": {"Tauc gap, between like materials": "an error in a change of 29%, against a bar of 9% and 24% for predicting no change"}}, "atoms_in_the_cell": {"Ge": 33, "Sb": 22, "Se": 20, "Te": 21}, "density_g_per_cm3": 5.42, "youngs_modulus_gpa": 33.471, "mean_coordination": 3.021, "mean_bond_length_angstrom": 2.656, "formation_energy_ev_per_atom": -0.011, "refractive_index": 5.082, "bulk_modulus_gpa": 23.203, "shear_modulus_gpa": 13.286, "hse06_gap_between_levels_at_gamma_ev": 0.714, "failures": ["It gave no response to a field. Its ε∞ was very uneven or far too large, as a level in the gap can make it, and is left out."], "structure_from_the_learned_potential": {"cubic_cell_side_angstrom": 14.161, "positions_angstrom": {"Ge": [[8.922, 0.587, 12.012], [4.65, 10.048, 13.657], [11.221, 0.564, 2.162], [8.179, 1.324, 4.157], [12.836, 9.259, 8.018], [2.861, 1.495, 3.096], [4.329, 1.011, 8.814], [0.8, 6.134, 4.91], [1.674, 10.141, 7.443], [10.925, 9.272, 9.575], [5.235, 6.182, 8.809], [14.078, 3.383, 8.343], [5.01, 2.602, 6.886], [12.511, 3.159, 12.508], [1.235, 14.159, 5.727], [10.177, 2.452, 12.983], [14.017, 2.394, 0.24], [7.284, 1.527, 1.769], [2.743, 3.829, 2.048], [14.009, 7.365, 0.571], [1.54, 0.088, 11.078], [5.33, 13.012, 4.457], [12.182, 11.29, 1.54], [11.286, 0.056, 8.869], [13.384, 1.563, 2.508], [2.114, 4.228, 9.334], [0.888, 12.824, 0.003], [13.629, 1.872, 6.306], [11.215, 9.805, 5.042], [6.379, 3.851, 2.07], [10.049, 8.448, 13.058], [3.495, 12.67, 11.475], [3.785, 11.536, 7.683]], "Sb": [[9.801, 10.246, 1.158], [0.971, 13.824, 2.901], [10.147, 13.678, 4.348], [4.722, 7.318, 1.89], [6.8, 10.822, 3.9], [13.028, 11.559, 4.093], [8.089, 7.513, 11.257], [6.482, 0.684, 13.135], [7.118, 12.056, 13.572], [4.91, 6.301, 11.47], [8.215, 5.809, 1.936], [0.989, 9.702, 3.122], [6.926, 9.906, 10.08], [8.269, 12.53, 2.163], [12.687, 5.749, 11.789], [9.361, 11.374, 9.249], [9.802, 12.266, 12.424], [0.942, 9.715, 11.553], [5.871, 4.444, 4.658], [6.162, 3.614, 11.233], [10.765, 4.87, 9.806], [12.004, 13.422, 14.14]], "Se": [[1.715, 1.041, 13.697], [12.891, 5.42, 8.253], [3.572, 12.329, 13.873], [0.751, 8.449, 8.995], [13.715, 11.37, 7.304], [9.683, 7.217, 9.037], [13.714, 7.494, 3.06], [3.236, 12.202, 5.22], [0.046, 12.208, 11.531], [12.241, 7.938, 6.157], [3.355, 5.24, 7.538], [11.97, 9.161, 11.664], [13.822, 9.932, 0.409], [4.882, 0.269, 2.497], [3.385, 2.488, 10.483], [11.285, 1.358, 6.749], [2.96, 5.53, 3.734], [2.782, 1.982, 5.459], [0.877, 4.511, 0.723], [4.567, 4.209, 0.53]], "Te": [[8.677, 4.538, 12.453], [4.492, 10.146, 2.343], [9.944, 8.416, 3.25], [7.041, 7.775, 0.206], [2.74, 8.015, 14.094], [2.284, 8.529, 5.459], [6.668, 0.365, 6.176], [3.597, 10.156, 10.655], [6.049, 8.44, 7.731], [13.113, 1.808, 10.296], [8.63, 3.74, 5.029], [8.965, 1.25, 9.505], [11.303, 6.341, 0.059], [9.949, 2.728, 1.42], [7.042, 4.235, 8.582], [7.013, 7.042, 4.268], [13.29, 3.529, 4.252], [2.18, 13.647, 8.413], [5.802, 13.532, 10.437], [2.116, 5.834, 11.385], [9.198, 10.818, 6.423]]}}, "structure_relaxed_by_dft": {"cubic_cell_side_angstrom": 14.195, "positions_angstrom": {"Ge": [[8.922, 0.565, 12.15], [4.75, 10.068, 14.068], [11.38, 0.641, 1.989], [8.369, 1.222, 4.328], [12.723, 9.223, 7.945], [3.294, 1.5, 2.805], [4.045, 0.924, 8.759], [0.764, 6.511, 4.935], [1.55, 10.188, 7.413], [10.809, 9.237, 9.48], [5.107, 6.152, 8.819], [14.04, 3.425, 8.332], [5.056, 2.221, 6.779], [12.525, 3.219, 12.567], [1.406, 14.177, 5.624], [10.206, 2.443, 13.108], [14.152, 2.763, 0.268], [7.177, 1.352, 2.024], [2.347, 3.946, 2.296], [13.932, 7.604, 0.409], [1.144, 13.513, 11.324], [5.747, 12.715, 4.748], [12.457, 11.534, 1.385], [11.436, 0.112, 9.07], [13.563, 1.633, 2.459], [2.031, 4.277, 9.25], [1.203, 13.643, 14.025], [13.73, 1.79, 6.365], [11.403, 9.973, 4.883], [6.233, 3.725, 2.259], [9.664, 8.566, 12.934], [3.404, 12.416, 11.542], [3.614, 11.66, 7.9]], "Sb": [[10.122, 10.328, 1.154], [1.174, 13.885, 2.711], [10.567, 13.801, 4.325], [4.668, 7.203, 2.061], [7.33, 10.585, 4.148], [13.314, 11.774, 3.87], [7.93, 7.338, 11.088], [6.561, 0.647, 13.472], [7.215, 12.102, 13.836], [4.784, 6.268, 11.481], [8.132, 5.676, 1.932], [1.222, 9.883, 2.797], [6.81, 9.833, 10.055], [8.641, 12.468, 2.344], [12.558, 5.806, 11.783], [9.2, 11.374, 9.336], [9.74, 12.234, 12.395], [0.778, 9.33, 11.342], [5.958, 4.392, 4.886], [5.985, 3.551, 11.297], [10.669, 4.838, 9.766], [12.095, 13.588, 13.955]], "Se": [[2.021, 1.772, 13.746], [12.738, 5.411, 8.151], [3.769, 12.496, 13.919], [0.644, 8.297, 8.779], [13.57, 11.303, 7.149], [9.554, 7.127, 8.916], [13.794, 7.817, 2.936], [3.503, 12.212, 5.425], [13.867, 11.628, 10.937], [12.002, 7.955, 6.102], [3.225, 5.395, 7.506], [11.775, 8.931, 11.571], [14.166, 10.272, 0.271], [5.261, 13.907, 2.701], [3.273, 2.531, 10.375], [11.382, 1.382, 6.956], [2.912, 5.705, 3.912], [2.936, 1.918, 5.31], [0.7, 4.976, 0.748], [4.42, 4.416, 0.836]], "Te": [[8.609, 4.478, 12.435], [4.826, 10.114, 2.602], [9.995, 8.493, 3.228], [6.946, 7.597, 0.177], [2.72, 8.1, 0.158], [2.371, 8.711, 5.389], [6.947, 0.181, 6.423], [3.503, 9.877, 10.817], [5.889, 8.42, 7.712], [13.371, 1.888, 10.413], [8.745, 3.68, 5.108], [9.054, 1.306, 9.644], [11.131, 6.574, 14.159], [10.058, 2.854, 1.469], [6.872, 4.149, 8.651], [7.059, 6.94, 4.323], [13.362, 3.474, 4.323], [1.762, 13.768, 8.44], [5.519, 13.615, 10.435], [1.946, 5.697, 11.422], [9.543, 11.46, 6.287]]}}, "run_times": ["melt and quench on a learned NEP in LAMMPS, and an anneal on PET-MAD-S 1.6, 6 runs (96 to 104 atoms): 788 to 988 s each on 4 vCPUs (AMD EPYC, Intel Xeon).", "r²SCAN+rVV10 relaxation in VASP, 6 runs (96 to 104 atoms): 399 to 1,199 s each on 16 vCPUs (AMD EPYC, Intel Xeon).", "r²SCAN response to a field in VASP, 3 runs (96 to 104 atoms): 2,030 to 2,713 s each on 16 vCPUs (AMD EPYC, Intel Xeon).", "r²SCAN+rVV10 force constants in VASP, 3 runs (96 to 104 atoms): 358 to 571 s each on 16 vCPUs (AMD EPYC, Intel Xeon).", "r²SCAN+rVV10 elastic constants in VASP, 6 runs (96 to 104 atoms): 617 to 1,210 s each on 16 vCPUs (AMD EPYC, Intel Xeon).", "HSE06 levels in VASP, 4 runs (96 to 104 atoms): 166 to 254 s each on 16 vCPUs (AMD EPYC, Intel Xeon).", "r²SCAN optical spectrum in VASP, 4 runs (96 to 104 atoms): 317 to 740 s each on 16 vCPUs (AMD EPYC, Intel Xeon).", "r²SCAN response to a field in VASP, with no result: 3,536 s on 16 vCPUs (Intel Xeon)."]}